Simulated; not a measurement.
{"formula": "MgCdSnF6", "space_group": "P312", "property": "band gap", "method": {"name": "HSE06, without phonons or spin–orbit coupling, but for the values that name the coupling", "program": "dft"}, "notes": ["HSE06's band edges were sought on its k-mesh, at points where the ground state's bands lie at or near their edges, and where its own levels pointed to a narrower gap. So a place that symmetry doesn't fix is usually taken from those bands, and is only rough.", "The change that spin–orbit coupling makes to the gap is from HSE06 made self-consistent with it.", "Coordinates of k are in the reciprocal axes of the conventional cell."], "structure": {"cell": {"a": 5.576, "c": 4.958}, "sites": [["Mg", "1a", 0, 0, 0], ["Cd", "1c", "1/3", "2/3", 0], ["Sn", "1f", "2/3", "1/3", 0.5], ["F", "6l", 0.0061, 0.3023, 0.7779]], "relaxed_in": "r²SCAN", "starting_structure": "a calculated one from the Alexandria database"}, "values": {"band_gap_eV": 4.42, "gap_type": "indirect", "valence_top_at": "near k = (0.33, 0.33, 0.21)", "conduction_bottom_at": "A", "least_direct_gap_eV": 4.67, "least_direct_gap_at": "A", "band_gap_with_spin_orbit_eV": 4.4, "least_direct_gap_with_spin_orbit_eV": 4.65}, "ground_state": {"method": "r²SCAN", "program": "dft", "energy_above_hull_meV_per_atom": 91, "band_gap_eV": 3.53, "band_gap_with_spin_orbit_eV": 3.51, "magnetic_order": "none"}, "notes_on_the_results": {"on_the_method": {"known_error": "In our tests on ten ionic halides to which it gave 4 to 6 eV, HSE06 was 1.1 to 2.6 eV narrower than the measured band gap."}}, "run_times": {"this_property": ["HSE06 single point with band energies, 2 runs (9 atoms): 14 s (36 k-points, bands at 1 k-point) and 31 s (4×4×4 k-mesh, bands at 2 k-points) on 16 vCPUs (Intel Xeon).", "HSE06+SOC single point with band energies (9 atoms, 36 k-points, bands at 1 k-point): 92 s on 16 vCPUs (Intel Xeon).", "Together these used 37 vCPU-minutes."]}}